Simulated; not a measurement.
{"formula": "C5H8ClN3", "space_group": "C2/m", "property": "relaxed structure and formation energy", "method": {"name": "r²SCAN+rVV10", "program": "dft", "known_error": "On molecular and organic crystals with hydrogen in our tests, none with a Hubbard U, it put 14 formation energies 0.1 eV per atom below their measured enthalpies, and made volumes 5% too small, on average. Its competing phases and elements may have used any of our builds. Put on one zero, their energies agreed within 0.13 meV per atom in nine of ten, but about one magnetic run in fifty ended in another state."}, "notes": ["The hull is built from a list of measured and predicted phases of these elements, in the same method. Most of those were relaxed by a learned potential and then loosely by DFT, which in a few left the potential's cell as it was.", "The formation energy leaves out zero-point energy, which matters with so much hydrogen, and in our tests those of compounds rich in N–H bonds lay 0.06 to 0.19 eV per atom below their measured enthalpies.", "The cohesive energy is relative to free atoms, and not to free molecules.", "An organic compound can lie far above the hull and still keep, since its bonds change only over high barriers.", "The groups are judged by their atoms' distances, and leave out bonds to metals.", "A label such as C1 counts that element's sites, in the structure's order.", "The formation energy is relative to graphite, H₂ molecules, N₂ molecules and Cl₂ molecules.", "In a crystal of molecules, the gap in r²SCAN+rVV10 was typically 35 to 45% narrower than by G₀W₀ in our tests."], "structure": {"cell": {"a": 10.729, "b": 9.035, "c": 6.634, "beta": 96.8}, "sites": [["C", "4i", 0.2082, 0, 0.349], ["C", "8j", 0.0171, 0.1326, 0.2577], ["C", "8j", 0.1458, 0.1339, 0.3191], ["H", "4i", 0.1398, 0, 0.8083], ["H", "4i", 0.3083, 0, 0.3968], ["H", "8j", 0.0032, 0.3498, 0.7986], ["H", "8j", 0.1374, 0.2501, 0.857], ["H", "8j", 0.1927, 0.2396, 0.3398], ["N", "4i", 0.0429, 0, 0.7687], ["N", "8j", 0.0523, 0.2566, 0.7736], ["Cl", "4i", 0.331, 0, 0.8763]], "relaxed_in": "r²SCAN+rVV10", "before_relaxation": {"source": "a measured one from the Crystallography Open Database", "space_group": "C2/m", "cell": {"a": 10.805, "b": 9.046, "c": 6.811, "beta": 96.71}, "sites": [["C", "4i", 0.2039, 0, 0.3511], ["C", "8j", 0.0153, 0.1326, 0.2566], ["C", "8j", 0.1422, 0.134, 0.3201], ["H", "4i", 0.1265, 0, 0.809], ["H", "4i", 0.2905, 0, 0.392], ["H", "8j", 0.0159, 0.335, 0.7942], ["H", "8j", 0.1258, 0.2574, 0.85], ["H", "8j", 0.1796, 0.2256, 0.3421], ["N", "4i", 0.044, 0, 0.7708], ["N", "8j", 0.0538, 0.2568, 0.7764], ["Cl", "4i", 0.3288, 0, 0.8779]]}}, "values": {"formation_energy_eV_per_atom": -0.252, "energy_above_hull_meV_per_atom": 117, "cohesive_energy_eV_per_atom": 4.54, "band_gap_eV": 2.97, "gap_is_direct": false, "least_direct_gap_eV": 3.09, "density_g_per_cm3": 1.51, "volume_Å3_per_atom": 9.39, "magnetic_order": "none", "covalent_groups_of_non_metals_per_formula_unit": {"C5H8N3": 1}, "dimensions_of_bonding": 0, "is_polar": false, "nearest_neighbours_Å": {"H–N": 1.01, "C–H": 1.08, "C–N": 1.35, "H–Cl": 2.05}, "neighbours": {"C1 and C3": "1 H at 1.08 Å and 2 C at 1.39 Å (C–C–C 119 to 122°)", "C2": "2 N at 1.35 and 1.36 Å and 1 C at 1.39 Å", "H1": "1 N at 1.04 Å, facing 1 Cl at 2.05 Å (N–H···Cl 178°)", "H2 and H5": "1 C at 1.08 Å", "H3": "1 N at 1.02 Å, facing 1 Cl at 2.40 Å (N–H···Cl 159°)", "H4": "1 N at 1.01 Å, facing 1 Cl at 3.06 Å (N–H···Cl 129°, beyond van der Waals contact)", "N1": "1 H at 1.04 Å and 2 C at 1.36 Å (C–N–C 123°)", "N2": "2 H at 1.01 and 1.02 Å (114° apart) and 1 C at 1.35 Å", "Cl": "1 H at 2.05 Å"}, "lowest_mixture_of_other_formulas": [{"formula": "NH4Cl", "space_group": "P-43m", "share_of_atoms": 0.353, "formation_energy_eV_per_atom": -0.706, "structure_is_from": "the Materials Project"}, {"formula": "C", "share_of_atoms": 0.265}, {"formula": "NH3", "space_group": "P2_13", "share_of_atoms": 0.235, "formation_energy_eV_per_atom": -0.365, "structure_is_from": "the Materials Project"}, {"formula": "C3H6N6", "space_group": "P2_1/c", "share_of_atoms": 0.147, "formation_energy_eV_per_atom": -0.23}], "energy_above_that_mixture_meV_per_atom": 117}, "measured": ["Measured at 100 K: a = 10.805 Å, b = 9.046 Å, c = 6.811 Å and β = 96.71° (Mastalir et al., Acta Crystallographica E, 2016; COD 2241552). The relaxed volume is 3.4% smaller. In the measured cell, the relaxed fractional coordinates put every atom but H within 0.05 Å of its measured place, and every H within 0.20 Å. A measured place of H is often rough, above all where it was found with X-rays, which hardly see H and put it too near the atom that it is bonded to.", "Measured: volume 9.72 Å³/atom (100 K, diffraction)."], "notes_on_the_results": {"notes": ["DFT reaches this structure both by itself and after a learned potential has taken the relaxation's first steps. No distortion of lower symmetry was looked for, except any that an order of spins or orbitals brings, so the crystal may be unstable against one.", "The strongest bonds, judged by their lengths, form separate C₅H₈N₃ groups and single Cl atoms, and the shortest contact between those is H–Cl at 2.05 Å. Between atoms other than H it is N–Cl at 3.09 Å.", "Learned potentials relaxed some other structures of this formula and put them higher, and DFT didn't calculate them. The nearest is in space group P2_1/m, and is estimated to lie about 90 meV per atom higher.", "The relaxed crystal is itself among the listed phases, and the Materials Project or the COD lists a sample in its space group.", "No moments survive from a start with parallel spins.", "The band gap is indirect, from Γ to the zone-boundary point k = (1, 0, −0.5). The least direct gap lies at the zone-boundary point k = (0, 0, 0.5). Here k is in the reciprocal axes of the conventional cell."]}, "run_times": {"relaxation_and_ground_state": ["The learned potential PET-MAD, first guess at the structure, which DFT may not use (34 atoms): 27 s on 4 vCPUs (AMD EPYC).", "r²SCAN+rVV10 single point, 2 runs (34 atoms, spin-polarised): 7 s (30 k-points) and 9 s (32 k-points) on 16 vCPUs (AMD EPYC).", "r²SCAN+rVV10 relaxation, 5 runs (34 atoms): from 6 s (30 k-points, 2 steps) to 17 s (32 k-points, 13 steps) on 16 vCPUs (AMD EPYC), summing to 55 s.", "r²SCAN+rVV10 single point with band energies, 3 runs (34 atoms, 30 k-points): from 7 s (bands at 35 k-points) to 10 s (bands at 75 k-points) on 16 vCPUs, summing to 24 s.", "Together these used 27 vCPU-minutes."]}}